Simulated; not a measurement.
{"formula": "RhP2", "space_group": "P2_1/c", "property": "point defect", "of": {"defect": "interstitial H"}, "method": {"name": "r²SCAN supercell at one k-point, searched from several starting structures in PBEsol, corrected for its size, and set against HSE06's band edges", "program": "VASP 6.6.1, with our DFT code for the band edges and the permittivity, and pydefect 0.10.1 for the correction", "known_error": "Hydrogen's levels were 0.07 eV from measured ones on average in eight semiconductors; formation energies were 0.5 eV off for Schottky and Frenkel pairs, nearly all in halides, and a like calculation of neutral oxygen vacancies was 0.8 eV off."}, "notes": ["Charges from +1 to −1 were calculated, in a supercell of 72 atoms whose images lie 10.9 Å apart. There, at one mean-value k-point, away from Γ, VASP relaxed 15 defect structures with PBEsol, and then, with r²SCAN, the best at each charge that the defect held. A relaxation stops, often at its first step in the second functional, once it is predicted to gain under 4 meV more in the first or 8 meV in the second, and that gain is counted. One that runs out of steps may have up to 50 meV left. The size correction (after Kumagai and Oba) uses a static permittivity of 24 to 27 by axis.", "H₂ is taken as no richer than at 1000 K and 1 bar, and all else is at 0 K.", "Only its likeliest places were calculated, so a lower one may have been missed. Only the nearest neighbours are listed, so longer bonds may be left out."], "caution": "The crystal's structure or ground state is in some doubt; see the notes after the results.", "structure": {"cell": {"a": 5.766, "b": 5.81, "c": 5.858, "beta": 112.47}, "sites": [["Rh", "4e", 0.2278, 0.0016, 0.2105], ["P", "4e", 0.1656, 0.1226, 0.813], ["P", "4e", 0.3398, 0.6198, 0.1335]], "relaxed_in": "r²SCAN", "starting_structure": "a calculated one from the Materials Project"}, "values": {"host_band_gap_eV": 0.82, "stable_charges": [1, -1], "further_charges_may_be_stable": true, "transition_levels": [{"charges": "+1/-1", "above_valence_band_eV": 0.64, "below_conduction_band_eV": 0.19}], "formation_energy_with_fermi_level_at_valence_band_top_eV": {"+1": 1.33, "0": 2.05, "-1": 2.6}, "formation_energy_with_fermi_level_in_mid_gap_eV": 1.74, "growth_for_these_energies": {"favours_the_defect": "most", "chemical_potentials_from_elements_at_0_K_eV": {"H": -0.71}, "in_equilibrium_with": ["H₂ gas at 1000 K and 1 bar"]}, "capture_of_a_carrier": {"charge_before": -1, "captures": "hole", "zero_phonon_line_eV": 0.55, "relaxation_energy_eV": 0.22, "mean_phonon_energy_meV": 52, "huang_rhys_factor": 4.1, "classical_barrier_to_nonradiative_capture_eV": 0.13, "emission_peak_if_radiative_eV": 0.34, "emission_width_at_300_K_eV": 0.29}}, "ground_state": {"method": "r²SCAN", "program": "our DFT code", "energy_above_hull_meV_per_atom": 0, "magnetic_order": "none"}, "notes_on_the_results": {"notes": ["Aligned by the mean electrostatic potential, HSE06's valence-band top lies 0.26 eV below r²SCAN's, and its conduction-band bottom 0.09 eV above r²SCAN's, whose gap is 0.47 eV with the supercell's settings. Unless it is said below, a deep level stays put while those edges move, so its depth changes by that edge's shift.", "The level (+1/−1) takes more than one electron at once, but there the charge 0 lies 0.08 eV higher, so near that a negative U isn't shown.", "At a charge of +1, it has 1 Rh at 1.64 Å and 2 P at 1.70 to 1.98 Å. At a charge of −1, it has 1 P at 1.45 Å and 1 Rh at 1.76 Å.", "At a charge of −1 the defect can capture a hole from the valence-band top, which frees 0.55 eV. The atoms then move, by 2.0 amu^½ Å in mass-weighted distance, and give 0.22 eV to phonons, so the emission peaks at 0.34 eV. By the forces that set off that motion, the phonons' mean energy is 52 meV, and so the Huang–Rhys factor is 4.1. That makes the band 0.25 eV wide at half its height in the cold, and 0.29 eV at 300 K. The two states' parabolas cross 0.13 eV up, which is the classical barrier to capture without light. Any error in HSE06's gap passes into these energies. This capture is at the level (0/−1), 0.55 eV above the valence-band top and 0.27 eV below the conduction-band bottom. That isn't among the levels above, since the state at a charge of 0 misses being stable by 0.08 eV where it comes nearest. In that state, with one unpaired electron and 48% of the atoms' spin on two Rh and one P, it has 1 P at 1.52 Å and 1 Rh at 1.71 Å. Stiff modes rule the phonons' mean energy, so the Huang–Rhys factor is a lower bound. In our tests in GaN, this method's emission peaks were 0.15 to 0.9 eV too low.", "The remaining notes are on the crystal's structure and ground state.", "In r²SCAN, a gap as narrow as this crystal's is often half the real one, or less."]}, "run_times": {"this_property": ["Our DFT code, r²SCAN single point (12 atoms, 48 k-points): 8 s on 4 vCPUs (AMD EPYC).", "Our DFT code, HSE06 single point with band energies (12 atoms, 90 k-points, bands at 7 k-points): 2.0 min on 16 vCPUs (AMD EPYC).", "Our DFT code, r²SCAN single point with band energies (12 atoms, 5×5×5 k-mesh, bands at 4 k-points): 10 s on 4 vCPUs (AMD EPYC).", "Our DFT code, r²SCAN DFPT Γ-point phonons, permittivity and Born charges with their ground state (12 atoms, 128 k-points, 520-point k-mesh for the density and further k-points of its own for the field's response): 2.2 min on 16 vCPUs (AMD EPYC).", "pydefect, finite-size charge corrections, 16 runs: 2 to 4 s each on 4 vCPUs (AMD EPYC), summing to 48 s.", "Its runs, timed or not, include those on the perfect crystal, and any on an element, but not those behind its hull of competing phases."]}}